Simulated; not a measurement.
{"step": "H in the O vacancy → the vacancy + H on a nearby anion, in a cell of charge +1", "site": "a vacancy of O", "place": "0.8 Å into the monoclinic HfO₂ from interface 2, monoclinic HfO₂(001) over amorphous SiO₂", "stack": "monoclinic HfO₂(001) on amorphous SiO₂", "series": ["the reactions of one O vacancy (at O131, a vacancy of O) in a stack of monoclinic HfO₂(001) on amorphous SiO₂, by the reagent", "the step H in the O vacancy → the vacancy + H on a nearby anion, in a cell of charge +1, at the O vacancy of monoclinic HfO₂ in a stack of monoclinic HfO₂(001) on amorphous SiO₂, by its depth at interface 2, monoclinic HfO₂(001) over amorphous SiO₂"], "model": "The clean cell has 267 atoms and is 11.5 × 11.6 Å in the plane. It repeats 13 Å of monoclinic HfO₂ and 14 Å of amorphous SiO₂, with no vacuum. The periodic stack has 13 Å of monoclinic HfO₂(001), at its own lattice, and 14 Å of amorphous SiO₂, with two abrupt interfaces and no hydrogen. The glass was melted and quenched between the crystal's faces, with springs to keep the crystal whole, on the learned potential NEP89, and then annealed on the learned potential PET-MAD, while a restraint kept the layers from polarising along the normal. This one was chosen from 8 that r²SCAN relaxed, by their energies, gaps, built-in fields and odd coordinations. r²SCAN aged it by keeping whichever of 377 local disturbances lowered it, and relaxed its atoms and its period. It is one model of many possible local structures.", "method": "Plane-wave PAW DFT in our DFT code, with waves that fade out about a cutoff of 510 eV and end at 561, the one k-point (¼, ¼, ¼) and 0.01 eV of Gaussian smearing. A model of springs sketched routes for this step, with its possible partners and the sides from which they meet. A learned potential followed those, and proposed 4 routes. The meta-GGA r²SCAN took a single point at each one's top, and relaxed the ends of the lowest 2, with all atoms free in a fixed lattice. It ran a climbing-image nudged elastic band of five inner images on 1 of them. The screened hybrid HSE06 then relaxed that route's ends and band again. The values in the double range-separated hybrid HISS are single points on HSE06's structures. A charge's periodic images are removed by this study's own solution of Komsa and Pasquarello's model for layered dielectrics. A band edge is the bulk's in the same functional, lined up by the potential in its layer. Every functional's start, top and end were solved with a search for lower electronic states. This is one step at one site of one model, and another mechanism can be lower. The energies have no vibrations, tunnelling or temperature.", "known_errors": "Against 10 measured activation energies of H₂'s reaction with dangling bonds and of the H's loss, with zero-point terms, HSE06 was 0.35 eV off on average (16% of their size). That missed our marks, but beat predicting no change between like cases. The others' mean misses were: HISS 0.36 eV (17%), r²SCAN 0.39 eV (18%). At the Si and Ge of a channel, its barriers counted from H₂ in the gas were on average 0.33 eV too low (21%), and its energies to free an H atom 0.48 eV too high (18%). Some of the measured barriers count from H₂ dissolved in the oxide, which could move that first error by 0.1 eV (6%) either way. Those are all in Si, SiGe, SiC or SiO₂, and no other material's, passivant's or step's energy was checked. In 162 cases drawn at random, a wider search from another seed found a top over 0.1 eV lower in r²SCAN for 11, by up to 1.05 eV (65% of its barrier). In 124 cases, VASP's r²SCAN barrier on the same structures differed by 0.01 eV on average (0.9%).", "notes": ["The two paths differ in whether Hf4–O137 changes, so some of the functionals' spread may come from that."], "conventions": "The reaction energy is the end's less the start's. Each is this route's own local minimum, with the reactants or the products side by side, and their lowest form can lie well under it. Atoms keep their numbers in the clean stack, but for added ones and the site's own H, which follow those, and z runs across the layers. Each near atom is given in one periodic image, so a bond may cross the cell's edge. An IAO charge is an atom's charge in our DFT code's intrinsic atomic orbitals. This thin cell's gap is wider than the bulk's, so it can hold a carrier on atoms that it would leave in a thick layer.", "bonds_in_HSE06": {"broken": ["Hf4–O101", "Hf4–H268", "Hf7–H268"], "formed": ["O143–H268"]}, "barrier_eV": {"HSE06": 2.37, "HISS": 2.55, "r²SCAN": 2.38}, "reverse_barrier_eV": {"HSE06": 0.39, "HISS": 0.54, "r²SCAN": 0.3}, "reaction_energy_eV": {"HSE06": 1.97, "HISS": 2.01, "r²SCAN": 2.08}, "agreement_of_the_functionals": {"spread_of_the_barrier": "0.18 eV, or 8% of HSE06's barrier", "all_give_the_reaction_energy_one_sign": true}, "paths": {"HSE06": {"distance_along_it_angstrom": [0.0, 0.49, 1.09, 1.61, 2.2, 2.87, 3.43], "uncorrected_energy_eV": [0.0, 0.14, 1.15, 2.36, 2.11, 1.99, 1.94], "lengths_angstrom": {"Hf4–O101": [2.34, 2.41, 2.52, 2.57, 2.67, 2.78, 2.84], "Hf4–H268": [2.04, 2.14, 2.31, 2.5, 2.73, 3.03, 3.44], "Hf7–H268": [1.97, 2.0, 2.23, 2.57, 3.02, 3.55, 3.99], "O143–H268": [3.04, 2.61, 1.9, 1.23, 1.0, 0.97, 0.97]}}, "r²SCAN": {"distance_along_it_angstrom": [0.0, 0.54, 1.04, 1.64, 2.17, 2.83, 3.41], "uncorrected_energy_eV": [0.0, 0.19, 1.03, 2.37, 2.21, 2.1, 2.05], "lengths_angstrom": {"Hf4–O101": [2.35, 2.44, 2.54, 2.61, 2.7, 2.78, 2.83], "Hf4–O137": [2.23, 2.26, 2.38, 2.49, 2.65, 2.78, 2.84], "Hf4–H268": [2.04, 2.15, 2.27, 2.49, 2.69, 3.0, 3.43], "Hf7–H268": [1.97, 2.0, 2.2, 2.59, 3.0, 3.53, 4.0], "O143–H268": [3.03, 2.54, 1.97, 1.21, 1.01, 0.97, 0.97]}}}, "hydrogen's_vibrations_in_r²SCAN": {"moving_atoms_with_all_others_held": ["H268"], "harmonic_modes_per_cm": {"start": [610, 815, 1657], "top": ["1078i", 940, 1175], "end": [462, 798, 3566]}, "zero_point_energy_to_add_eV": {"barrier": {"H": -0.06, "D": -0.042}, "reverse_barrier": {"H": -0.168, "D": -0.119}, "reaction_energy": {"H": 0.108, "D": 0.076}}}, "rates": {"about": "Estimates as (kT/h) exp(−barrier/kT), with any zero-point term above, and with no entropy or tunnelling. They are for atoms that already lie as at that end, so the supply of a reactant isn't in them. A barrier under 0.15 eV has none, nor has a path with no top between its ends, or an end that is held or that lies over a dip. The isotope ratio is from the harmonic partition functions of the modes above. An error of 0.1 eV is a factor of 18 at 125 °C, and of 6 at 400 °C.", "forward at 125 °C": {"log10_per_second": {"HSE06": -16.3, "HISS": -18.6, "r²SCAN": -16.4}, "spread_in_decades": 2.3, "rate_over_that_with_D_for_every_moving_H": 1.9}, "forward at 400 °C": {"log10_per_second": {"HSE06": -4.1, "HISS": -5.5, "r²SCAN": -4.2}, "spread_in_decades": 1.4, "rate_over_that_with_D_for_every_moving_H": 1.6}, "reverse at 125 °C": {"log10_per_second": {"HSE06": 10.1, "HISS": 8.2}, "spread_in_decades": 1.9, "rate_over_that_with_D_for_every_moving_H": 4.8}, "reverse at 400 °C": {"log10_per_second": {"HSE06": 11.5, "HISS": 10.4}, "spread_in_decades": 1.1, "rate_over_that_with_D_for_every_moving_H": 2.7}}, "electrons_in_HSE06": {"gap of monoclinic HfO₂, eV": 5.68, "start": {"iao_charges": {"H268": -0.35, "Hf7": 1.51, "Hf4": 1.55, "O143": -0.71}, "localised orbitals over the valence edge of monoclinic HfO₂": [{"eV": -0.29, "spin": "both", "filling": 1.0, "largest_shares": {"H268": 0.11, "O204": 0.11, "O203": 0.1, "O143": 0.09}}, {"eV": 5.5, "spin": "both", "filling": 0.0, "largest_shares": {"Hf7": 0.28, "H268": 0.11, "Hf4": 0.06, "Hf3": 0.05}}]}, "top": {"iao_charges": {"H268": 0.1, "Hf7": 1.32, "Hf4": 1.36, "O143": -0.75}, "localised orbitals over the valence edge of monoclinic HfO₂": [{"eV": 2.61, "spin": "both", "filling": 1.0, "largest_shares": {"H268": 0.32, "Hf7": 0.18, "Hf4": 0.17, "O143": 0.11}}, {"eV": 5.38, "spin": "both", "filling": 0.0, "largest_shares": {"Hf7": 0.25, "Hf4": 0.16, "H268": 0.07, "O125": 0.06}}]}, "end": {"iao_charges": {"H268": 0.41, "Hf7": 1.24, "Hf4": 1.19, "O143": -0.74}, "localised orbitals over the valence edge of monoclinic HfO₂": [{"eV": 3.01, "spin": "both", "filling": 1.0, "largest_shares": {"Hf4": 0.37, "Hf7": 0.32}}, {"eV": 5.5, "spin": "both", "filling": 0.0, "largest_shares": {"Hf7": 0.24, "Hf4": 0.1, "Hf2": 0.06, "Hf3": 0.05}}]}}, "ends_in_HSE06": {"start": [{"atom": "H268", "bonds_angstrom": {"Hf7": 1.969, "Hf4": 2.042}, "bond_angles_degrees": [141.5]}, {"atom": "Hf7", "bonds_angstrom": {"O125": 1.963, "H268": 1.969, "O99": 2.04, "O258": 2.096, "O103": 2.103, "O119": 2.162}}, {"atom": "Hf4", "bonds_angstrom": {"O203": 1.952, "O126": 2.017, "H268": 2.042, "O120": 2.177, "O209": 2.181, "O137": 2.225, "O101": 2.341}}, {"atom": "O143", "bonds_angstrom": {"Hf2": 1.88, "Hf8": 2.053}, "bond_angles_degrees": [113.7]}], "end": [{"atom": "H268", "bonds_angstrom": {"O143": 0.966}}, {"atom": "Hf7", "bonds_angstrom": {"O125": 1.967, "O99": 2.04, "O258": 2.097, "O119": 2.211, "O103": 2.237, "Hf4": 3.256}}, {"atom": "Hf4", "bonds_angstrom": {"O203": 1.944, "O126": 2.041, "O209": 2.126, "O120": 2.2, "O137": 2.82, "Hf7": 3.256}}, {"atom": "O143", "bonds_angstrom": {"H268": 0.966, "Hf2": 1.997, "Hf8": 2.313}, "bond_angles_degrees": [109.1, 121.0, 129.1]}]}, "near_atoms_in_HSE06_angstrom": {"start": {"H268": [-0.45, 1.28, 0.23], "O143": [0.43, -1.58, -0.29], "Hf4": [-2.45, 0.97, 0.47], "Hf2": [2.04, -1.34, 0.64], "Hf7": [1.08, 2.2, 1.07], "O126": [-2.07, -0.89, 1.18], "O203": [-2.15, 0.42, -1.38], "O119": [1.96, 0.36, 1.8], "O102": [0.57, -1.81, 2.21], "Hf8": [-1.0, -2.61, 0.78], "O230": [2.43, 0.27, -1.98], "O99": [0.08, 1.73, 2.79], "O134": [-1.57, -1.9, -2.25], "O208": [0.3, 0.02, -3.4], "Si188": [-2.45, -0.58, -2.57], "O258": [2.16, 2.97, -0.55], "O234": [-0.5, -3.96, -0.86], "O125": [0.08, 3.88, 1.23], "O120": [-2.49, 2.56, 1.95], "O209": [-2.87, 2.86, -0.52], "Si164": [-0.91, -3.36, -2.33], "O123": [2.56, -3.15, 1.19], "O103": [2.81, 2.85, 2.07], "O101": [-4.02, 0.47, 2.13], "O137": [-4.51, 0.96, -0.38], "Hf13": [-0.93, 3.54, 3.13], "Si180": [-4.36, 2.45, -1.06]}, "top, those over 0.1 Å from the start": {"H268": [0.0, 0.0, 0.0], "O143": [0.32, -1.17, -0.21], "Hf4": [-2.25, 0.99, 0.43], "Hf7": [1.02, 2.13, 1.03], "O234": [-0.41, -3.81, -0.8]}, "end, those over 0.1 Å from the start": {"H268": [0.19, -1.02, -1.23], "O143": [0.45, -1.46, -0.41], "Hf4": [-2.0, 1.06, 0.42], "Hf2": [2.13, -1.28, 0.64], "O102": [0.55, -1.82, 2.11], "Hf8": [-1.1, -2.64, 0.84], "O101": [-4.1, 0.45, 2.23], "O137": [-4.66, 0.88, -0.5]}}, "run_times": ["r²SCAN relaxation in our DFT code (267 atoms): 128 s on 16 vCPUs (AMD EPYC).", "r²SCAN single point with a search for lower states in our DFT code, 4 runs (267 atoms): 174 to 802 s each on 32 vCPUs (AMD EPYC, AMD EPYC 9755, Intel Xeon).", "sketches of the reaction's routes from a model of springs: 5 s on 2 vCPUs (AMD EPYC).", "searches for saddles and their ends with a learned potential, and not DFT (267 atoms): 44 s on one shared H100.", "r²SCAN single point in our DFT code, 4 runs (267 atoms): 107 to 239 s each on 16 vCPUs (Intel Xeon, Intel Xeon 6975P-C).", "r²SCAN relaxation of a reaction's end in our DFT code, 4 runs (267 atoms): 238 to 369 s each on 16 vCPUs (AMD EPYC, AMD EPYC 9755, Intel Xeon).", "r²SCAN elastic band in our DFT code (267 atoms): 1,440 s on 32 vCPUs (AMD EPYC 9755).", "HSE06 relaxation in our DFT code (267 atoms): 445 s on 32 vCPUs (AMD EPYC).", "HSE06 single point with a search for lower states in our DFT code (267 atoms): 61 s on one H200.", "HSE06 relaxation of a reaction's end in our DFT code (267 atoms): 678 s on 32 vCPUs (AMD EPYC 9755).", "HSE06 relaxation of a reaction's end in our DFT code (267 atoms): 21 s on one H100.", "HSE06 elastic band in our DFT code (267 atoms): 132 s on one H100.", "HSE06 single point with a search for lower states in our DFT code, 3 runs (267 atoms): 65 to 77 s each on one H100.", "HISS single point with a search for lower states in our DFT code, 3 runs (267 atoms): 83 to 102 s each on one H100.", "HISS single point with a search for lower states in our DFT code (267 atoms): 89 s on one H200.", "r²SCAN displacements of hydrogen in our DFT code, 3 runs (267 atoms): 240 to 694 s each on 16 vCPUs (AMD EPYC 9R45, Intel Xeon)."]}